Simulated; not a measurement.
{"series": "Ti on Ta's site in different crystals", "what_changes": "the host, in order of its band gap", "about": "These values are gathered from the members' own records, and the series may have further members that aren't given here. A pair of members is compared in the methods that have both. The methods disagree on it if two put it in opposite orders, each by more than any stated margin, and it's otherwise too close to tell if one is within that margin. Signs are counted likewise. A percentage is null where the mean size is within the margin. Agreement between methods doesn't show that they're right.", "quantities": [{"quantity": "the donor level, at which it stops being positive, in eV below the conduction-band bottom", "methods_and_checks": ["Each member is one guest atom in a supercell at one k-point, corrected for the cell's size, and usually by a larger cell in r²SCAN, which in narrow gaps has four. With VASP its structures were searched for in PBEsol and relaxed in r²SCAN, with rVV10 where that is named. The hybrids HSE06 and DD-RSH-CAM, in our DFT code, start mainly from those and from each other's, and r²SCAN's levels are set against HSE06's band edges, so the three aren't independent. Spin–orbit coupling is left out. Where an element has several sites, members may be on different ones. A value that isn't settled is left out, and the members' own records have further doubts. On 104 measured levels r²SCAN was 14% of the gap off on average, which passed our mark. It missed on 3d metals on a site and in Ge. On 105 measured levels HSE06 was 13% of the gap off on average, which passed our mark. It missed on 3d metals on a site, on interstitials and in Ge. On 98 measured levels DD-RSH-CAM was 16% of the gap off on average, which passed our mark. It missed on 3d metals on a site, on interstitials, in Ge, on single acceptors, on interstitial hydrogen and on 3d metals. The tests of the method as it's run here weren't blind: the calculation, and our rules for which values count, were refined after results on those cases had been seen, though nothing was fitted to them. In earlier blind tests against measurement, all three passed our mark on hydrogen and missed it on single donors, and r²SCAN passed it on 3d metals and missed it on single acceptors. A level in the gap is never negative, so the tally of signs says nothing here."], "members": [{"member": "Ta3N5 (Cmcm)", "note": "It is (+3/−1) in each method.", "r²SCAN": 1.42, "HSE06": 1.28, "DD-RSH-CAM": 1.24}, {"member": "Ta2O5 (C2/c)", "note": "It is (+1/−1) in each method.", "r²SCAN": 3.79, "HSE06": 3.65, "DD-RSH-CAM": 3.88}], "agreement": {"margin": 0.05, "all methods": {"on_each_member's_sign": {"agree": 2, "disagree": 0}, "on_each_pair's_order": {"agree": 1, "disagree": 0}}, "HSE06 against r²SCAN": {"on_each_member's_sign": {"agree": 2, "disagree": 0}, "on_each_pair's_order": {"agree": 1, "disagree": 0}, "mean_difference": -0.14, "mean_absolute_difference_as_percent_of_the_mean_size": 5.4, "mean_absolute_difference_in_changes_between_members_as_percent_of_their_mean_size": 0.0}, "DD-RSH-CAM against r²SCAN": {"on_each_member's_sign": {"agree": 2, "disagree": 0}, "on_each_pair's_order": {"agree": 1, "disagree": 0}, "mean_difference": -0.045, "mean_absolute_difference_as_percent_of_the_mean_size": 5.2, "mean_absolute_difference_in_changes_between_members_as_percent_of_their_mean_size": 11.4}}}, {"quantity": "the acceptor level, at which it turns negative, in eV above the valence-band top", "methods_and_checks": ["Each member is one guest atom in a supercell at one k-point, corrected for the cell's size, and usually by a larger cell in r²SCAN, which in narrow gaps has four. With VASP its structures were searched for in PBEsol and relaxed in r²SCAN, with rVV10 where that is named. The hybrids HSE06 and DD-RSH-CAM, in our DFT code, start mainly from those and from each other's, and r²SCAN's levels are set against HSE06's band edges, so the three aren't independent. Spin–orbit coupling is left out. Where an element has several sites, members may be on different ones. A value that isn't settled is left out, and the members' own records have further doubts. On 104 measured levels r²SCAN was 14% of the gap off on average, which passed our mark. It missed on 3d metals on a site and in Ge. On 105 measured levels HSE06 was 13% of the gap off on average, which passed our mark. It missed on 3d metals on a site, on interstitials and in Ge. On 98 measured levels DD-RSH-CAM was 16% of the gap off on average, which passed our mark. It missed on 3d metals on a site, on interstitials, in Ge, on single acceptors, on interstitial hydrogen and on 3d metals. The tests of the method as it's run here weren't blind: the calculation, and our rules for which values count, were refined after results on those cases had been seen, though nothing was fitted to them. In earlier blind tests against measurement, all three passed our mark on hydrogen and missed it on single donors, and r²SCAN passed it on 3d metals and missed it on single acceptors. A level in the gap is never negative, so the tally of signs says nothing here."], "members": [{"member": "Ta3N5 (Cmcm)", "note": "It is (+3/−1) in each method.", "r²SCAN": 0.85, "HSE06": 0.99, "DD-RSH-CAM": 1.07}, {"member": "Ta2O5 (C2/c)", "note": "It is (+1/−1) in each method.", "r²SCAN": 0.95, "HSE06": 1.1, "DD-RSH-CAM": 1.76}], "agreement": {"margin": 0.05, "all methods": {"on_each_member's_sign": {"agree": 2, "disagree": 0}, "on_each_pair's_order": {"agree": 1, "disagree": 0}}, "HSE06 against r²SCAN": {"on_each_member's_sign": {"agree": 2, "disagree": 0}, "on_each_pair's_order": {"agree": 1, "disagree": 0}, "mean_difference": 0.145, "mean_absolute_difference_as_percent_of_the_mean_size": 16.1, "mean_absolute_difference_in_changes_between_members_as_percent_of_their_mean_size": 10.0}, "DD-RSH-CAM against r²SCAN": {"on_each_member's_sign": {"agree": 2, "disagree": 0}, "on_each_pair's_order": {"agree": 1, "disagree": 0}, "mean_difference": 0.515, "mean_absolute_difference_as_percent_of_the_mean_size": 57.2, "mean_absolute_difference_in_changes_between_members_as_percent_of_their_mean_size": 590.0}}}, {"quantity": "formation energy from the elements at 0 K, with the Fermi level in mid-gap, in eV", "methods_and_checks": ["The guest comes from its element at 0 K, and any atom that it replaces returns to its own, so no compound limits their chemical potentials. The Fermi level is in the middle of HSE06's gap, and each method has its own lowest charge there. The elements have r²SCAN's structures and magnetic orders in each method, but for weak moments and moves worth under 0.05 eV, and any change that r²SCAN found in a larger supercell is added in each. Unless it's noted otherwise, the r²SCAN and rev-vdW-DF2 values are VASP's, shifted by our DFT code's difference from it on single points in r²SCAN. The HSE06 value comes from the same code and supercells as its levels, with no dispersion forces. The rev-vdW-DF2 value comes from single points in VASP on r²SCAN's structures and spins, at each charge within 0.5 eV of the lowest in r²SCAN. HSE06's and rev-vdW-DF2's formation energies haven't been checked against measurements."], "members": [{"member": "Ta3N5 (Cmcm)", "note": "HSE06's value rests on elemental Ta and Ti, and a hybrid is poorly suited to a metal with partly filled d bands.", "r²SCAN": 0.33, "HSE06": 0.39, "rev-vdW-DF2": 0.18}, {"member": "Ta2O5 (C2/c)", "note": "HSE06's value rests on elemental Ta and Ti, and a hybrid is poorly suited to a metal with partly filled d bands.", "r²SCAN": 0.82, "HSE06": 0.79, "rev-vdW-DF2": 0.69}, {"member": "LiTaO3 (R3c)", "note": "HSE06's value rests on elemental Ta and Ti, and a hybrid is poorly suited to a metal with partly filled d bands.", "r²SCAN": 0.86, "HSE06": 0.82, "rev-vdW-DF2": 0.74}], "agreement": {"margin": 0.1, "all methods": {"on_each_member's_sign": {"agree": 3, "disagree": 0}, "on_each_pair's_order": {"agree": 2, "disagree": 0, "too_close_to_tell": 1}}, "HSE06 against r²SCAN": {"on_each_member's_sign": {"agree": 3, "disagree": 0}, "on_each_pair's_order": {"agree": 2, "disagree": 0, "too_close_to_tell": 1}, "mean_difference": -0.00333, "mean_absolute_difference_as_percent_of_the_mean_size": 6.5, "mean_absolute_difference_in_changes_between_members_as_percent_of_their_mean_size": 18.9}, "rev-vdW-DF2 against r²SCAN": {"on_each_member's_sign": {"agree": 3, "disagree": 0}, "on_each_pair's_order": {"agree": 2, "disagree": 0, "too_close_to_tell": 1}, "mean_difference": -0.133, "mean_absolute_difference_as_percent_of_the_mean_size": 19.9, "mean_absolute_difference_in_changes_between_members_as_percent_of_their_mean_size": 5.7}}}]}